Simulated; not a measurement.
{"formula": "BaLuCuFeO5", "space_group": "P4mm", "property": "orbital make-up of the electronic states", "method": {"name": "r²SCAN+U (U = 3 eV on Cu and 2.5 eV on Fe), with Löwdin's projections of the states", "program": "our DFT code", "known_error": "In our tests on eleven compounds of Cr to Ni, VASP's U, which acts on other orbitals than our DFT code's, gave the d states 1 to 9 points more of the valence edge, in one made the lowest empty state another band's, and moved the d states' centre up by up to 0.4 eV and the anion's p down by up to 0.6 in the five where those were compared, while another choice of orbitals often changes a share by 10 to 60% of itself."}, "notes": ["Our DFT code projects the states on free atoms' orbitals, made orthogonal by Löwdin's method, and our own script averages over energy, so counts and shares are approximate.", "A shell's centre is the mean energy of the middle 80% of its filled states, over all its element's atoms, and its marks are the means around their 10% and 90% points. Its count includes its share of the bonds, so a formally empty shell has one too.", "What a shell has below the lowest energy that is counted, as in the 2s bands of N, O and F, is left out, so its count can be short.", "Energies are from the valence-band top, and states are counted down to −12 eV, or −17 for Ba 5p. A shell may have gaps between its marks, so its centre is a mean and needn't be a level. Weight in a distant band can pull a mark far out, and the centre too.", "The U lowers the filled states of the shell that it acts on and raises the empty ones, so these figures depend on its size.", "The shares of the highest filled and the lowest empty state are means over any states that are degenerate with them. Those within 0.3 eV can differ, since a flatter band nearby can outweigh that state.", "The rest of the states lies in shells that aren't named, such as most elements' outer s, or in no orbital, as between the atoms. Most metals' empty p shells aren't projected on, so their neighbours' counts and shares take in part of that weight.", "The empty d shell of Ba is projected on for the shares, and not for the counts.", "The d shells of Ba and Lu are wide enough to take in part of the neighbours' states, so their weight in the filled states can be too high.", "r²SCAN puts Lu's filled 4f levels too high, so their centre is too shallow.", "These states are calculated without spin–orbit coupling, which would split Ba 5p and Lu 4f.", "The remaining notes are on the crystal's structure and ground state.", "In our tests on ten oxides and oxychlorides of divalent Cu, the gap in r²SCAN with a U missed measured ones by 0.4 eV on average, and was from 1.0 too narrow to 0.4 too wide.", "r²SCAN+U can choose the wrong magnetic order, or give one to a crystal that really has none.", "Where Cu is beyond divalent, the gap and the moments can be false: r²SCAN with a U gave both to LaCuO₃, whose films are paramagnetic metals (Wang et al., arXiv:2504.07369, 2025)."], "caution": "The crystal's structure or ground state is in some doubt; see the notes after the results.", "structure": {"cell": {"a": 3.84, "c": 7.758}, "sites": [["Ba", "1a", 0, 0, 0], ["Lu", "1a", 0, 0, 0.4648], ["Cu", "1b", 0.5, 0.5, 0.2573], ["Fe", "1b", 0.5, 0.5, 0.7056], ["O", "1b", 0.5, 0.5, 0.9445], ["O", "2c", 0.5, 0, 0.2823], ["O", "2c", 0.5, 0, 0.6366]], "relaxed_in": "r²SCAN+U (U = 3 eV on Cu and 2.5 eV on Fe)", "starting_structure": "a calculated one from the Materials Project"}, "values": {"filled_shells": {"Ba 5p": {"electrons_per_atom": 5.9, "centre_eV": -11.42, "lower_mark_eV": -11.7, "upper_mark_eV": -10.3}, "Lu 5d": {"electrons_per_atom": 1.2, "centre_eV": -3.65, "lower_mark_eV": -6.1, "upper_mark_eV": -1.6}, "Lu 4f": {"electrons_per_atom": 14.0, "centre_eV": -2.78, "lower_mark_eV": -3.1, "upper_mark_eV": -2.4}, "Cu 3d": {"electrons_per_atom": 9.2, "centre_eV": -3.79, "lower_mark_eV": -5.7, "upper_mark_eV": -1.5}, "Fe 3d": {"electrons_per_atom": 5.7, "centre_eV": -5.57, "lower_mark_eV": -6.7, "upper_mark_eV": -1.7}, "O 2p": {"electrons_per_atom": 5.2, "centre_eV": -2.8, "lower_mark_eV": -5.6, "upper_mark_eV": -1.0}}, "shares_within_0.3_eV_of_the_valence_band_top_percent": {"O 2p": 70, "Cu 3d": 23, "Lu 4f": 1, "Fe 3d": 1, "Lu 5d": 1, "the rest": 4}, "shares_within_0.3_eV_of_the_conduction_band_bottom_percent": {"Cu 3d": 65, "O 2p": 19, "Fe 3d": 1, "Lu 5d": 1, "the rest": 14}, "shares_of_the_highest_filled_state_percent": {"O 2p": 73, "Cu 3d": 22, "Lu 4f": 1, "Lu 5d": 1, "the rest": 3}, "shares_of_the_lowest_empty_state_percent": {"Cu 3d": 67, "O 2p": 15, "Fe 3d": 1, "Lu 5d": 1, "the rest": 16}}, "ground_state": {"method": "r²SCAN+U", "program": "our DFT code", "energy_above_hull_meV_per_atom": 5, "magnetic_order": "antiferromagnetic"}, "notes_on_the_results": {"notes": ["The highest energy at which Ba 5p holds most of the states is −10.97 eV, and the next band begins 3.95 eV above that.", "The remaining notes are on the crystal's structure and ground state.", "The electrons with a U may settle in several states, and this is the lowest that a search found in this cell."]}, "run_times": {"this_property": ["Our DFT code, r²SCAN+U single point with density of states, 2 runs (18 atoms, 5×5×5 k-mesh, 11×11×11 k-mesh for the density of states, spin-polarised): 57 to 61 s each on 16 vCPUs (AMD EPYC).", "Of these, the runs added for the analysis of the shells (methods run: r²SCAN+U) used 15 vCPU-minutes.", "Of these, the runs added for the analysis of the band edges (methods run: r²SCAN+U) used 16 vCPU-minutes.", "A calculation may also rest on runs that weren't added for it."]}}